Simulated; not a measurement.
{"formula": "CdGaPS", "space_group": "R3m", "property": "point defect", "of": {"defect": "Ga vacancy"}, "method": {"name": "r²SCAN supercell at one k-point, searched from several starting structures in PBEsol, corrected for its size, and set against HSE06's band edges", "program": "VASP 6.6.1, with our DFT code for the band edges and the permittivity, and pydefect 0.10.1 for the correction"}, "notes": ["Charges from +3 to −3 were calculated, in a supercell of 48 atoms whose images lie 10.6 Å apart. There, at one mean-value k-point, away from Γ, VASP relaxed 43 defect structures with PBEsol, and then, with r²SCAN, the best at each charge that the defect held. A relaxation stops, often at its first step in the second functional, once it is predicted to gain under 4 meV more in the first or 8 meV in the second, and that gain is counted. One that runs out of steps may have up to 50 meV left. The size correction (after Kumagai and Oba) uses a static permittivity of 10.5 to 10.6 by axis.", "At a charge of −1 or above, the vacancy's holes can bond the anions around it in many ways. So further starting structures brought those anions together, or moved one towards the empty site. The most promising new structures, if any, were also relaxed in r²SCAN, and count where it finds them clearly lower. A still lower one isn't ruled out.", "The remaining notes are on the crystal's structure and ground state.", "The gap in r²SCAN is typically 20 to 30% too narrow, by our tests."], "caution": "Some of these results are doubtful; see the notes after them.", "structure": {"cell": {"a": 3.949, "c": 19.997}, "sites": [["Cd", "3a", 0, 0, 0], ["Ga", "3a", 0, 0, 0.4949], ["P", "3a", 0, 0, 0.1261], ["S", "3a", 0, 0, 0.6112]], "relaxed_in": "r²SCAN", "starting_structure": "a calculated one, made by putting other elements into a structure from the Materials Project or the Crystallography Open Database and relaxing it with the learned potential PET-OMat"}, "values": {"host_band_gap_eV": 2.13, "stable_charges": [3, 1, -2, -3], "transition_levels": [{"charges": "+3/+1", "above_valence_band_eV": 0.53, "below_conduction_band_eV": 1.6}, {"charges": "+1/-2", "above_valence_band_eV": null, "below_conduction_band_eV": null}, {"charges": "-2/-3", "above_valence_band_eV": 1.6, "below_conduction_band_eV": 0.53}], "formation_energy_with_fermi_level_at_valence_band_top_eV": {"+3": 1.0, "+2": 1.88, "+1": 2.06, "0": 3.48, "-1": 4.74, "-2": null, "-3": null}, "formation_energy_with_fermi_level_in_mid_gap_eV": 3.12, "growth_for_these_energies": {"favours_the_defect": "most", "chemical_potentials_from_elements_at_0_K_eV": {"Ga": -1.05}, "in_equilibrium_with": ["the phases into which the crystal would decompose, in its place", "elemental P", "solid GaP from the Materials Project"]}, "opposite_growth": {"chemical_potentials_from_elements_at_0_K_eV": {"Ga": 0.0}, "in_equilibrium_with": ["the phases into which the crystal would decompose, in its place", "elemental Ga"], "adds_to_formation_energy_eV": 1.05}, "unpaired_electrons": {"+3": 0, "+1": 0, "-2": null, "-3": null}}, "ground_state": {"method": "r²SCAN", "program": "our DFT code", "energy_above_hull_meV_per_atom": 39, "magnetic_order": "none"}, "notes_on_the_results": {"notes": ["Aligned by the mean electrostatic potential, HSE06's valence-band top lies 0.29 eV below r²SCAN's, and its conduction-band bottom 0.17 eV above r²SCAN's, whose gap is 1.67 eV with the supercell's settings. Unless it is said below, a deep level stays put while those edges move, so its depth changes by that edge's shift.", "The level (+3/+1) takes more than one electron at once (negative U), and there the charge +2 lies 0.35 eV higher.", "At a charge of −3, its nearest S (at first 2.33 Å away) moves about 0.05 Å inwards, and its 3 nearest P (at first 2.39 Å away) move about 0.15 Å inwards. At a charge of −2, with one unpaired electron and 61% of the atoms' spin on one P, its nearest S (at first 2.33 Å away) moves about 0.1 Å inwards, and its 3 nearest P (at first 2.39 Å away) move by up to 0.2 Å outwards and 0.2 Å inwards. At a charge of +1, one P atom nearby moves 2.4 Å, into the empty site, and then has 1 S at 2.16 Å and 2 P at 2.27 Å. At a charge of +3, one P atom nearby moves 2.4 Å, into the empty site, and then has 1 S at 2.15 Å and 2 P at 2.26 Å.", "These energies put the crystal 39 meV per atom above its competing phases of other formulas, so it is taken as level with them, which narrows the chemical potentials' range or fixes them.", "The size correction reaches 2.0 eV, so the energy at a charge of −3 is less sure. Each charge's spin was chosen at a k-point that splits degenerate levels, and in PBEsol unless another came close there, so a higher one may be the true one. At a charge of +1 and +3 it has in effect become P on Ga's site beside a vacancy of P. No barrier to that change was calculated, so a plain vacancy may persist, with other levels. Only the nearest neighbours are listed, so longer bonds may be left out.", "Separate calculations, on this crystal or similar ones, suggest that, at a charge of −2 or −3, the vacancy may have a lower structure than this search found, in which an atom of another element has left its own site for the empty one. So the values that this is estimated to change most aren't given, and others may be off by some tenths of an eV. The other values and notes are for the structures that were found, which may persist behind a barrier that wasn't calculated."], "on_the_method": {"known_error": "This sort of defect wasn't checked systematically, but donors' levels deeper than 0.1 eV were 0.4 eV from measured ones on average, and anion vacancies' 0.6 eV; formation energies were 0.5 eV off for Schottky and Frenkel pairs, nearly all in halides, and a like calculation of neutral oxygen vacancies was 0.8 eV off."}}, "run_times": {"this_property": ["Our DFT code, r²SCAN single point (4 atoms, 108 k-points): 5 s on 4 vCPUs (AMD EPYC).", "Our DFT code, HSE06 single point (4 atoms, 108 k-points): 11 s on 16 vCPUs (AMD EPYC).", "Our DFT code, r²SCAN single point with band energies (4 atoms, 256 k-points, bands at 4 k-points): 8 s on 4 vCPUs (AMD EPYC).", "Our DFT code, r²SCAN DFPT Γ-point phonons, permittivity and Born charges with their ground state (4 atoms, 196 k-points, 784-point k-mesh for the density and further k-points of its own for the field's response): 95 s on 4 vCPUs (AMD EPYC).", "pydefect, finite-size charge corrections, 52 runs: 2 to 3 s each on 4 vCPUs, summing to 1.9 min.", "Its runs, timed or not, include those on the perfect crystal, and any on an element, but not those behind its hull of competing phases."]}}